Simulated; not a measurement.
{"material": "amorphous Ta₀.₆Al₀.₄O₂.₁ on InGaAs₂", "family": "amorphous insulators on silicon, germanium and other cubic channels", "design": {"channel": "InGaAs2", "host": "Ta", "guest": "Al", "share": 0.4, "nitrogen": 0}, "what": "one cell of amorphous Ta₀.₆Al₀.₄O₂.₁", "formula": "Al14Ta20O71", "method": "Quenched from the melt with the learned potential PET-MAD, which also gave the vibrations, and relaxed with its cell in r²SCAN (our DFT code). The gap with vibrations is from one snapshot, so its difference from the gap at rest is noisy. A gap is at Γ. It passes over one filled level for every 20 anions, and up to as many empty ones that are spread over fewer than ten atoms. The optical permittivity is from r²SCAN in VASP.", "check_against_measurements": {"summary": "This method failed its check, against internal photoemission from one group on 12 channels and photoemission from seven groups on silicon. Between channels, a change in the insulator's conduction edge over the channel's valence edge was 0.68 eV off (root mean square), where 0.5 was allowed and predicting no change gives 0.70. A change of insulator was 0.69 eV off for electrons, against 0.64, and 0.87 for holes, against 0.92. Without silica, both were about twice as far off as predicting no change. Against internal photoemission, the conduction edges of insulators other than silica lay 0.5 eV too low on silicon, on average, and 0.5 eV too high on germanium. Barriers for holes were 0.7 eV too high on average, and Al₂O₃'s and HfO₂'s on silicon 0.9 to 2.3 eV too high. Nine of the alloy channels weren't compared, SiGe among them. The channel's gap, which the barrier for electrons subtracts, is unchecked, as are the density, the permittivity and the bonds.", "properties": {}}, "caveats": ["By our own rule, a cell is partly crystallised if its cations' strongest Bragg peak is over half a perfect crystal's. Glassy ones have 0.15 to 0.4 of it, and some lie between.", "The hybrid's gaps of these glasses can miss those of real films by about 2 eV either way. Silica's is 9.9 eV against a measured 8.9 (Afanas'ev and Stesmans, 2000)."], "quench_ps": 14.4, "partly_crystallised": false, "density_g_cm3": 5.855, "optical_permittivity_zz": 3.465, "gap_ev": {"r2scan": 4.197, "hse06": 5.305, "dielectric_dependent_pbe0": 6.444, "dielectric_dependent_pbe0_with_vibrations": 6.069}, "cations": {"Al": {"anions_around": 4.429, "median_bond_angstrom": 1.799}, "Ta": {"anions_around": 5.8, "median_bond_angstrom": 1.974}}, "largest_force_left_ev_angstrom": 0.027, "structure_from_learned_potential": {"lattice_angstrom": [[11.45, 0.0, 0.0], [0.0, 11.45, 0.0], [0.0, 0.0, 11.45]], "sites_fractional": [["Al", 0.1106, 0.356, 0.192], ["O", 0.5353, 0.2162, 0.5137], ["O", 0.3276, 0.379, 0.9163], ["Al", 0.1207, 0.8683, 0.7078], ["O", 0.6292, 0.9208, 0.068], ["O", 0.3055, 0.7422, 0.3067], ["O", 0.3953, 0.006, 0.9306], ["O", 0.5322, 0.8455, 0.8095], ["O", 0.8854, 0.9853, 0.0352], ["O", 0.3808, 0.8948, 0.4621], ["O", 0.9282, 0.557, 0.0704], ["O", 0.1656, 0.1547, 0.4642], ["O", 0.4774, 0.5082, 0.7796], ["O", 0.9447, 0.2668, 0.4682], ["Ta", 0.1588, 0.8223, 0.2512], ["Al", 0.3049, 0.7158, 0.0575], ["O", 0.2338, 0.5276, 0.736], ["O", 0.6418, 0.3848, 0.2941], ["Al", 0.5925, 0.1316, 0.3986], ["Ta", 0.3282, 0.4196, 0.0686], ["O", 0.3535, 0.3008, 0.69], ["Al", 0.7805, 0.5417, 0.5753], ["Ta", 0.5997, 0.8019, 0.9593], ["O", 0.474, 0.602, 0.317], ["O", 0.5623, 0.1748, 0.2525], ["O", 0.5892, 0.3067, 0.7365], ["O", 0.7552, 0.9705, 0.6002], ["Ta", 0.8908, 0.8746, 0.8992], ["O", 0.8708, 0.5779, 0.4441], ["O", 0.3869, 0.6998, 0.6947], ["O", 0.8088, 0.7656, 0.0918], ["O", 0.6414, 0.1979, 0.9915], ["Ta", 0.4534, 0.7828, 0.355], ["Al", 0.6241, 0.9134, 0.2319], ["O", 0.9956, 0.7603, 0.9581], ["Ta", 0.4091, 0.9536, 0.7833], ["O", 0.7597, 0.4354, 0.8381], ["O", 0.2587, 0.3085, 0.1896], ["O", 0.1179, 0.7125, 0.7032], ["Ta", 0.027, 0.5666, 0.4037], ["Al", 0.7238, 0.6761, 0.3732], ["O", 0.3602, 0.0922, 0.1391], ["Al", 0.6192, 0.4533, 0.7764], ["Ta", 0.7887, 0.1362, 0.9967], ["Ta", 0.0538, 0.546, 0.6997], ["Ta", 0.3904, 0.2064, 0.2475], ["O", 0.4534, 0.4943, 0.5409], ["Ta", 0.5091, 0.6238, 0.6218], ["O", 0.9988, 0.3766, 0.7224], ["O", 0.7054, 0.4374, 0.0744], ["Ta", 0.4817, 0.2065, 0.6641], ["Ta", 0.0267, 0.1575, 0.3857], ["Al", 0.7184, 0.0558, 0.7198], ["Ta", 0.782, 0.9591, 0.4401], ["O", 0.7859, 0.3867, 0.6009], ["O", 0.7742, 0.9548, 0.2524], ["O", 0.6134, 0.9787, 0.3897], ["O", 0.7406, 0.153, 0.4358], ["O", 0.662, 0.5766, 0.6848], ["O", 0.8803, 0.2374, 0.9073], ["O", 0.364, 0.0595, 0.6489], ["O", 0.4148, 0.3562, 0.3452], ["O", 0.2292, 0.6747, 0.9267], ["O", 0.1006, 0.5134, 0.5366], ["O", 0.9026, 0.5891, 0.6651], ["O", 0.6326, 0.647, 0.9995], ["O", 0.2642, 0.8682, 0.7792], ["O", 0.5238, 0.7383, 0.5075], ["Ta", 0.7704, 0.5996, 0.0933], ["O", 0.7538, 0.7994, 0.8635], ["O", 0.0434, 0.5412, 0.8651], ["O", 0.7793, 0.0266, 0.8569], ["O", 0.7903, 0.2093, 0.1484], ["O", 0.3745, 0.119, 0.3832], ["O", 0.012, 0.8709, 0.2043], ["O", 0.0459, 0.2226, 0.2365], ["O", 0.7603, 0.5942, 0.2486], ["O", 0.7964, 0.7985, 0.4352], ["O", 0.1582, 0.9426, 0.5825], ["O", 0.6199, 0.7676, 0.2925], ["O", 0.1897, 0.9551, 0.3445], ["O", 0.3673, 0.5724, 0.0873], ["O", 0.8034, 0.1859, 0.6776], ["Al", 0.3872, 0.9472, 0.0887], ["Ta", 0.2701, 0.0117, 0.4861], ["O", 0.2568, 0.8641, 0.1122], ["O", 0.0821, 0.7123, 0.3638], ["O", 0.1498, 0.4496, 0.0703], ["O", 0.99, 0.9133, 0.7763], ["Al", 0.258, 0.6821, 0.774], ["O", 0.5627, 0.0698, 0.7381], ["Ta", 0.8539, 0.3273, 0.7656], ["Al", 0.8716, 0.8886, 0.1588], ["Ta", 0.5229, 0.4687, 0.3847], ["Al", 0.3438, 0.4292, 0.7721], ["O", 0.4398, 0.7948, 0.0196], ["O", 0.1599, 0.6778, 0.136], ["O", 0.4654, 0.9044, 0.2278], ["O", 0.0544, 0.4567, 0.2902], ["Al", 0.8059, 0.2505, 0.5302], ["O", 0.6609, 0.5642, 0.4666], ["O", 0.4711, 0.3311, 0.1168], ["Ta", 0.6459, 0.305, 0.1463], ["Ta", 0.0717, 0.6143, 0.0079], ["O", 0.9385, 0.0206, 0.4133]]}, "structure_after_r2scan": {"lattice_angstrom": [[11.439, -0.147, 0.229], [-0.147, 10.926, 0.142], [0.229, 0.142, 11.655]], "sites_fractional": [["Al", 0.1069, 0.3417, 0.1939], ["O", 0.5382, 0.251, 0.5102], ["O", 0.3348, 0.3812, 0.9206], ["Al", 0.1117, 0.8819, 0.7141], ["O", 0.6403, 0.9564, 0.0702], ["O", 0.3082, 0.74, 0.2869], ["O", 0.4057, 0.0017, 0.9114], ["O", 0.5533, 0.8405, 0.8073], ["O", 0.8888, 0.0001, 0.0267], ["O", 0.3591, 0.8736, 0.4617], ["O", 0.9288, 0.5573, 0.0653], ["O", 0.1868, 0.1655, 0.4465], ["O", 0.4808, 0.526, 0.784], ["O", 0.9525, 0.2431, 0.4706], ["Ta", 0.1598, 0.8292, 0.2448], ["Al", 0.3107, 0.7212, 0.0569], ["O", 0.244, 0.5391, 0.7325], ["O", 0.6304, 0.3887, 0.2936], ["Al", 0.5749, 0.1289, 0.4057], ["Ta", 0.3266, 0.4163, 0.0715], ["O", 0.3547, 0.3011, 0.7007], ["Al", 0.7862, 0.5408, 0.5656], ["Ta", 0.6185, 0.8246, 0.9539], ["O", 0.4742, 0.5971, 0.3349], ["O", 0.562, 0.1701, 0.2554], ["O", 0.5898, 0.313, 0.7377], ["O", 0.7437, 0.944, 0.6034], ["Ta", 0.8983, 0.8673, 0.9116], ["O", 0.8864, 0.5521, 0.4419], ["O", 0.3938, 0.7446, 0.703], ["O", 0.8232, 0.7852, 0.0826], ["O", 0.6123, 0.2073, 0.0027], ["Ta", 0.4488, 0.7832, 0.3468], ["Al", 0.6248, 0.9281, 0.2321], ["O", 0.0161, 0.7621, 0.9539], ["Ta", 0.4135, 0.9364, 0.7701], ["O", 0.7585, 0.4434, 0.8326], ["O", 0.2542, 0.2988, 0.195], ["O", 0.1145, 0.7196, 0.7065], ["Ta", 0.0414, 0.5573, 0.4068], ["Al", 0.7025, 0.6713, 0.3618], ["O", 0.3661, 0.099, 0.1342], ["Al", 0.6216, 0.4665, 0.776], ["Ta", 0.7471, 0.1171, 0.9993], ["Ta", 0.0551, 0.5439, 0.6988], ["Ta", 0.3883, 0.2038, 0.2532], ["O", 0.4499, 0.5068, 0.5571], ["Ta", 0.5117, 0.642, 0.6281], ["O", 0.9946, 0.367, 0.7277], ["O", 0.7037, 0.4458, 0.0719], ["Ta", 0.4844, 0.2144, 0.6608], ["Ta", 0.0393, 0.1344, 0.3871], ["Al", 0.7117, 0.0327, 0.7209], ["Ta", 0.7718, 0.9484, 0.4444], ["O", 0.7881, 0.3782, 0.6003], ["O", 0.7765, 0.9609, 0.2567], ["O", 0.6036, 0.9679, 0.3921], ["O", 0.7275, 0.1435, 0.4455], ["O", 0.6663, 0.5879, 0.6723], ["O", 0.8413, 0.2156, 0.8957], ["O", 0.3693, 0.0536, 0.6366], ["O", 0.3985, 0.3509, 0.3551], ["O", 0.2422, 0.6743, 0.9275], ["O", 0.1133, 0.5129, 0.5414], ["O", 0.9085, 0.5878, 0.6577], ["O", 0.6346, 0.6664, 0.0142], ["O", 0.2493, 0.8806, 0.7842], ["O", 0.5313, 0.7435, 0.5007], ["Ta", 0.7741, 0.6084, 0.0926], ["O", 0.7728, 0.7719, 0.8685], ["O", 0.0525, 0.5357, 0.8635], ["O", 0.7329, 0.9943, 0.8678], ["O", 0.7752, 0.2029, 0.139], ["O", 0.4054, 0.1069, 0.3939], ["O", 0.0197, 0.8896, 0.1976], ["O", 0.0369, 0.2023, 0.2394], ["O", 0.7715, 0.6004, 0.2458], ["O", 0.7838, 0.7808, 0.4333], ["O", 0.1482, 0.9579, 0.5854], ["O", 0.6149, 0.7678, 0.2766], ["O", 0.1847, 0.9661, 0.3444], ["O", 0.3673, 0.5742, 0.0947], ["O", 0.7982, 0.1675, 0.677], ["Al", 0.398, 0.9545, 0.0787], ["Ta", 0.2731, 0.0131, 0.4895], ["O", 0.2627, 0.8734, 0.1053], ["O", 0.0837, 0.7167, 0.3596], ["O", 0.148, 0.4382, 0.07], ["O", 0.9831, 0.93, 0.7824], ["Al", 0.2555, 0.6979, 0.775], ["O", 0.5584, 0.0645, 0.7218], ["Ta", 0.842, 0.3211, 0.7619], ["Al", 0.8799, 0.9107, 0.1584], ["Ta", 0.5165, 0.4544, 0.4025], ["Al", 0.3473, 0.4371, 0.7779], ["O", 0.4548, 0.8069, 0.0207], ["O", 0.1566, 0.6795, 0.1327], ["O", 0.4664, 0.913, 0.2244], ["O", 0.0689, 0.4459, 0.2952], ["Al", 0.81, 0.2365, 0.5319], ["O", 0.6656, 0.5489, 0.4617], ["O", 0.4643, 0.3334, 0.1321], ["Ta", 0.6406, 0.3069, 0.1484], ["Ta", 0.0804, 0.6066, 0.0053], ["O", 0.9342, 0.0001, 0.4237]]}, "run_times": ["r²SCAN and HSE06 on the channel's crystal in our DFT code (8 atoms): 279 s on 16 vCPUs (AMD EPYC).", "melt, quench and vibrations of the glass with PET-MAD, 6 runs (105 atoms): 1,544 to 1,998 s each on 4 vCPUs (AMD EPYC, Intel Xeon).", "r²SCAN relaxation of the glass in our DFT code, 6 runs (105 atoms): 143 to 488 s each on 16 vCPUs (AMD EPYC).", "levels of the glass in our DFT code, once with HSE06 and twice with dielectric-dependent PBE0, 6 runs (105 atoms): 181 to 343 s each on 16 vCPUs (AMD EPYC).", "melt and quench of the insulator on the channel with PET-MAD, 10 runs (249 atoms): 1,349 to 2,766 s each on 16 vCPUs (AMD EPYC).", "r²SCAN relaxation of the stack in our DFT code, 10 runs (249 atoms): 269 to 1,065 s each on 16 vCPUs (AMD EPYC, Intel Xeon)."]}